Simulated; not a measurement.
{"formula": "AcSbS3", "space_group": "P2_1/m", "property": "relaxed structure and formation energy", "method": {"name": "r²SCAN+rVV10", "program": "dft", "known_error": "On compounds with a large volume per atom in our tests, it missed measured formation enthalpies by 0.06 eV per atom and volumes by 1.7% on average."}, "notes": ["A learned potential took the relaxation's first steps, and DFT finished it. No distortion of lower symmetry was looked for, except any that an order of spins or orbitals brings, so the crystal may be unstable against one.", "The values with spin–orbit coupling rest on a further run, with no atom moved. All the others leave it out.", "The hull is built from a list of measured and predicted phases of these elements, in the same method. Most of those were relaxed by a learned potential and then loosely by DFT, which in a few left the potential's cell as it was.", "A label such as S1 counts that element's sites, in the structure's order.", "The formation energy is relative to fcc Ac, rhombohedral Sb and orthorhombic S₈.", "Our list of phases has no other structure of this formula, so none was compared.", "Actinium has no stable isotope, so this crystal is radioactive.", "The gap in r²SCAN+rVV10 is typically 20 to 30% too narrow, by our tests."], "structure": {"cell": {"a": 5.571, "b": 6.697, "c": 7.191, "beta": 105.68}, "sites": [["Ac", "2e", 0.1799, 0.25, 0.2984], ["Sb", "2e", 0.4239, 0.25, 0.88], ["S", "2e", 0.8562, 0.25, 0.8767], ["S", "4f", 0.2995, 0.5216, 0.6555]], "relaxed_in": "r²SCAN+rVV10", "before_relaxation": {"source": "a calculated one from the Alexandria database", "space_group": "P2_1/m", "cell": {"a": 5.575, "b": 6.78, "c": 7.319, "beta": 106.4}, "sites": [["Ac", "2e", 0.1789, 0.25, 0.3031], ["Sb", "2e", 0.4234, 0.25, 0.8807], ["S", "2e", 0.8643, 0.25, 0.8871], ["S", "4f", 0.3027, 0.522, 0.6552]]}}, "values": {"formation_energy_eV_per_atom": -1.46, "energy_above_hull_meV_per_atom": 0, "cohesive_energy_eV_per_atom": 4.63, "band_gap_eV": 2.12, "gap_is_direct": false, "least_direct_gap_eV": 2.23, "density_g_per_cm3": 5.72, "volume_Å3_per_atom": 25.83, "magnetic_order": "none", "formation_energy_with_spin_orbit_eV_per_atom": -1.452, "band_gap_with_spin_orbit_eV": 2.11, "least_direct_gap_with_spin_orbit_eV": 2.22, "dimensions_of_bonding": 3, "is_polar": false, "nearest_neighbours_Å": {"Sb–S": 2.41, "Ac–S": 3.07}, "neighbours": {"Ac": "9 S at 3.07 to 3.56 Å and 1 Sb at 3.62 Å", "Sb": "4 S (2 at 2.41, 1 at 2.42 and 1 at 3.16 Å) and 1 Ac at 3.62 Å [SbS₄, with angles of 84, 96, 98 and 179°; 2 more S at 3.62 Å]", "S1": "2 Sb at 2.42 and 3.16 Å and 3 Ac (1 at 3.08 and 2 at 3.56 Å)", "S2": "1 Sb at 2.41 Å and 3 Ac (1 at 3.07, 1 at 3.17 and 1 at 3.22 Å)"}, "shortest_distances_of_other_pairs_Å": {"Sb–Sb": 3.76}, "lowest_mixture_of_other_formulas": [{"formula": "Ac2S3", "space_group": "Pnma", "share_of_atoms": 0.5, "formation_energy_eV_per_atom": -2.557, "structure_is_by_analogy": true}, {"formula": "Sb2S3", "space_group": "Pnma", "share_of_atoms": 0.5, "formation_energy_eV_per_atom": -0.319, "structure_is_from": "the Materials Project"}], "energy_above_that_mixture_meV_per_atom": -22}, "notes_on_the_results": {"notes": ["Through its 9 S, Ac shares edges with 8 Ac and 5 Sb, and corners with 2 Ac and 2 Sb. Through its 4 S, Sb shares edges with 5 Ac, and corners with 2 Ac and 2 Sb (Sb–S–Sb 179°).", "No moments survive from a start with parallel spins.", "The band gap is indirect, from a point near k = (0.5, 0.17, −0.5) to the zone-boundary point k = (0.5, 0, 0). The least direct gap lies at the zone-boundary point k = (0.5, 0, 0). Here k is in the reciprocal axes of the conventional cell."]}, "run_times": {"relaxation_and_ground_state": ["The learned potential PET-MAD, first guess at the structure, which DFT may not use (10 atoms): 14 s on 4 vCPUs (AMD EPYC).", "r²SCAN+rVV10 single point, 3 runs (10 atoms): from 26 s (24 k-points) to 73 s (36 k-points, spin-polarised) on 4 vCPUs (Intel Xeon), summing to 2.6 min.", "r²SCAN+rVV10 relaxation (10 atoms, 36 k-points, 10 steps): 58 s on 16 vCPUs (Intel Xeon).", "r²SCAN+rVV10 single point with band energies (10 atoms, 36 k-points, bands at 88 k-points): 19 s on 16 vCPUs (Intel Xeon).", "r²SCAN+rVV10 single point with band energies (10 atoms, 36 k-points, bands at 35 k-points): 40 s on 4 vCPUs (Intel Xeon).", "r²SCAN+rVV10+SOC single point with band energies (10 atoms, 24 k-points, bands at 13 k-points): 22 s on 16 vCPUs (AMD EPYC).", "Together these used 40 vCPU-minutes."]}}